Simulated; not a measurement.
{"formula": "Co2Ni5Pd2", "space_group": "C2/m", "property": "orbital make-up of the electronic states", "method": {"name": "r²SCAN, with Löwdin's projections of the states", "program": "our DFT code", "known_error": "In our tests on 61 crystals, our DFT code and VASP agreed within 0.05 eV on a centre and 1 point on a share nine times in ten, but another choice of orbitals often changes a share by 10 to 60% of itself, and typically moves a centre by 0.1 eV, or by 0.3 for an early metal's d and 0.7 for a metal's p."}, "notes": ["Our DFT code projects the states on free atoms' orbitals, made orthogonal by Löwdin's method, and our own script averages over energy, so counts and shares are approximate.", "A shell's centre is the mean energy of the middle 80% of its filled states, over all its element's atoms, and its marks are the means around their 10% and 90% points. Its count includes its share of the bonds, so a formally empty shell has one too.", "Energies are from the Fermi level, and states are counted down to −12 eV. A shell may have gaps between its marks, so its centre is a mean and needn't be a level. Weight in a distant band can pull a mark far out, and the centre too.", "Densities of states are of both spins, and are converged to about 5%, except beside narrow peaks and in dips. Those at the Fermi level are averaged over about 0.1 eV, so beside a steep edge they take in its tail.", "The rest of the states lies in shells that aren't named, such as most elements' outer s, or in no orbital, as between the atoms. Most metals' empty p shells aren't projected on, so their neighbours' counts and shares take in part of that weight.", "The remaining notes are on the crystal's structure and ground state.", "r²SCAN puts the magnetic metals Cr, Fe and Co too low in energy beside many of their compounds, so one that has been made can seem unstable, most of all where that element is among its competing phases.", "r²SCAN can give a metal moments that are too large, or that the real one lacks, and can choose the wrong order."], "values": {"filled_shells": {"Co 3d": {"electrons_per_atom": 7.7, "centre_eV": -2.91, "lower_mark_eV": -5.1, "upper_mark_eV": -0.8}, "Ni 3d": {"electrons_per_atom": 8.8, "centre_eV": -2.19, "lower_mark_eV": -4.3, "upper_mark_eV": -0.8}, "Pd 4d": {"electrons_per_atom": 9.3, "centre_eV": -3.73, "lower_mark_eV": -5.5, "upper_mark_eV": -1.2}}, "states_at_the_fermi_level_per_eV_per_atom": 0.84, "mean_states_per_eV_per_atom_in_ranges_from_the_fermi_level": {"−1.5 to 0 eV": 1.59, "−0.3 to 0 eV": 0.86, "0 to 0.3 eV": 0.95, "0 to 1.5 eV": 0.78}, "shares_at_the_fermi_level_percent": {"Ni 3d": 55, "Co 3d": 24, "Pd 4d": 10, "the rest": 11}, "states_at_the_fermi_level_per_eV_per_atom_of_its_element": {"Co 3d": 0.89, "Ni 3d": 0.84, "Pd 4d": 0.38}}, "structure": {"cell": {"a": 10.895, "b": 3.586, "c": 5.656, "beta": 108.46}, "sites": [["Co", "4i", 0.2247, 0, 0.3325], ["Ni", "2a", 0, 0, 0], ["Ni", "4i", 0.1196, 0, 0.675], ["Ni", "4i", 0.3282, 0, 0.0019], ["Pd", "4i", 0.4428, 0, 0.6724]], "relaxed_in": "r²SCAN", "starting_structure": "a calculated one from the Alexandria database"}, "ground_state": {"method": "r²SCAN", "program": "our DFT code", "energy_above_hull_meV_per_atom": 51, "magnetic_order": "ferromagnetic"}, "notes_on_the_results": {"notes": ["Within 1.5 eV of the Fermi level the density of states, per eV and atom and averaged over about 0.1 eV, is highest (2.83) at −1.30 eV. Within 1.5 eV of the Fermi level it is lowest (0.30) at +1.40 eV."]}, "run_times": {"this_property": ["Our DFT code, r²SCAN single point with density of states (9 atoms, 847 k-points, 4,332-point k-mesh for the density of states, spin-polarised): 3.2 min on 16 vCPUs (AMD EPYC)."]}}